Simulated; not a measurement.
{"formula": "Ba2ScSnSe5", "space_group": "Cmc2_1", "property": "orbital make-up of the electronic states", "method": {"name": "r²SCAN+rVV10, with Löwdin's projections of the states", "program": "our DFT code", "known_error": "In our tests on 61 crystals, our DFT code and VASP agreed within 0.05 eV on a centre and 1 point on a share nine times in ten, but another choice of orbitals often changes a share by 10 to 60% of itself, and typically moves a centre by 0.1 eV, or by 0.3 for an early metal's d and 0.7 for a metal's p."}, "notes": ["Our DFT code projects the states on free atoms' orbitals, made orthogonal by Löwdin's method, and our own script averages over energy, so counts and shares are approximate.", "A shell's centre is the mean energy of the middle 80% of its filled states, over all its element's atoms, and its marks are the means around their 10% and 90% points. Its count includes its share of the bonds, so a formally empty shell has one too.", "Energies are from the Fermi level, and states are counted down to −17 eV. A shell may have gaps between its marks, so its centre is a mean and needn't be a level. Weight in a distant band can pull a mark far out, and the centre too.", "Densities of states are of both spins, and are converged to about 5%, except beside narrow peaks and in dips. Those at the Fermi level are averaged over about 0.1 eV, so beside a steep edge they take in its tail.", "The rest of the states lies in shells that aren't named, such as most elements' outer s, or in no orbital, as between the atoms. Most metals' empty p shells aren't projected on, so their neighbours' counts and shares take in part of that weight.", "The empty d shell of Ba is projected on for the shares, and not for the counts.", "The d shells of Ba and Sc are wide enough to take in part of the neighbours' states, so their weight in the filled states and at the Fermi level can be too high.", "These states are calculated without spin–orbit coupling, which would split Ba 5p, Se 4p and Sn 5p."], "structure": {"cell": {"a": 4.282, "b": 18.288, "c": 13.31}, "sites": [["Ba", "4a", 0, 0.1148, 0], ["Ba", "4a", 0, 0.1402, 0.372], ["Sc", "4a", 0, 0.2111, 0.6608], ["Sn", "4a", 0, 0.4578, 0.2365], ["Se", "4a", 0, 0.0568, 0.6167], ["Se", "4a", 0, 0.2871, 0.0322], ["Se", "4a", 0, 0.3167, 0.3016], ["Se", "4a", 0, 0.3537, 0.6831], ["Se", "4a", 0, 0.4906, 0.9212]], "relaxed_in": "r²SCAN+rVV10", "starting_structure": "a calculated one from the Alexandria database"}, "values": {"filled_shells": {"Ba 5p": {"electrons_per_atom": 6.0, "centre_eV": -13.54, "lower_mark_eV": -14.2, "upper_mark_eV": -12.5}, "Sc 3d": {"electrons_per_atom": 1.6, "centre_eV": null, "lower_mark_eV": null, "upper_mark_eV": -2.0}, "Sn 5s": {"electrons_per_atom": 1.6, "centre_eV": -7.09, "lower_mark_eV": -12.2, "upper_mark_eV": -0.4}, "Sn 5p": {"electrons_per_atom": 2.0, "centre_eV": null, "lower_mark_eV": null, "upper_mark_eV": -2.6}, "Se 4p": {"electrons_per_atom": 4.9, "centre_eV": -3.06, "lower_mark_eV": -5.0, "upper_mark_eV": -1.8}}, "states_at_the_fermi_level_per_eV_per_atom": 0.34, "mean_states_per_eV_per_atom_in_ranges_from_the_fermi_level": {"−1.5 to 0 eV": 0.088, "−0.3 to 0 eV": 0.26, "0 to 0.3 eV": 0.23, "0 to 1.5 eV": 0.31}, "shares_at_the_fermi_level_percent": {"Se 4p": 51, "Sn 5s": 26, "Sc 3d": 7, "Sn 5p": 6, "Ba 5d": 5, "the rest": 5}, "states_at_the_fermi_level_per_eV_per_atom_of_its_element": {"Ba 5d": 0.069, "Sc 3d": 0.22, "Sn 5s": 0.79, "Sn 5p": 0.18, "Se 4p": 0.31}}, "ground_state": {"method": "r²SCAN+rVV10", "program": "our DFT code", "energy_above_hull_meV_per_atom": 73, "magnetic_order": "none"}, "notes_on_the_results": {"notes": ["Part of Sc 3d lies far down, among the s bands, which pull its lower mark down to −8.8 eV, and can pull its centre too, which comes out at −3.17 eV, so neither is given as a value.", "Part of Sn 5p lies far down, among the s bands, which pull its lower mark down to −13.8 eV, and can pull its centre too, which comes out at −5.55 eV, so neither is given as a value.", "Within 1.5 eV of the Fermi level the density of states, per eV and atom and averaged over about 0.1 eV, is highest (1.48) at the upper end of that range. Unaveraged, it is under 0.002, as in a gap or a very light band, from about −1.36 to −0.86 eV."]}, "run_times": {"this_property": ["Our DFT code, r²SCAN+rVV10 single point with density of states, 2 runs (18 atoms, 243 k-points, 1,280-point k-mesh for the density of states): 4.3 to 4.5 min each on 16 vCPUs (AMD EPYC).", "Of these, the runs added for the analysis of the shells (methods run: r²SCAN+rVV10) used 73 vCPU-minutes.", "Of these, the runs added for the analysis of the Fermi level (methods run: r²SCAN+rVV10) used 70 vCPU-minutes.", "A calculation may also rest on runs that weren't added for it."]}}